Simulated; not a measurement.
{"material": "WS₂ on WSe₂", "family": "stacked monolayers of transition-metal dichalcogenides", "design": {"first": "WSe2", "second": "WS2"}, "what": "The band offsets of one monolayer on another. The barrier for an electron is the second sheet's conduction edge less the first's, and for a hole the first's valence edge less the second's. Where a sheet's two faces are of different elements, the one named last faces the other sheet. A polar sheet's free structure may be given either way up. No sheet's stability was tested. Structures are Cartesian, in Å.", "method": "Each free sheet is relaxed in r²SCAN+rVV10 within its structure type, after a rough relaxation in PBEsol. Its band edges against the vacuum are HSE06's, with r²SCAN's shift by spin–orbit coupling. A slightly strained common cell, relaxed in r²SCAN+rVV10, adds the dipole that joining makes. It stands for a twisted or incommensurate stack, on which the spacing and binding depend. The sheets' mixing of states and screening of each other are left out, as are excitons, and an alloy is one ordered cell. All is in VASP, without spin polarisation.", "check_against_measurements": {"summary": "Five measured barriers for electrons, all between dichalcogenides of Mo, W or Pt, were missed by 0.07 eV on average, and the difference between two that share a sheet by 0.13 eV, against 0.29 for predicting no change. Three are differences of excitons' energies that neglect their binding, so are probably too small (Baranowski 2017, Catanzaro 2023, Zhao 2024), one is converted from a valence offset (Li 2021, with Goryca 2019's gaps), and the only one from tunnelling spectra was missed by 0.26 eV (Zhang 2025). No polar sheet, no sheet of Zr, Hf or Pd, and no gap or binding energy was checked.", "properties": {"barrier for electrons": {"bar": "missed, with only five measured junctions and four independent changes, where it asks for six of each (their error in a change was 0.13 eV, against 0.29 for predicting none)", "least_change_taken_as_resolved": "0.3 eV"}}, "failed": {"barrier for holes": "an error in a change of 1.12 eV, against a bar of 0.35 and 1.07 for predicting no change, mostly through three doubtful measurements among nine"}}, "caution": "Some of these results are doubtful; see the notes after them.", "first": {"name": "WSe2", "formula": "WSe2", "structure_type": "trigonal prisms, like MoS₂", "edges_against_the_facing_vacuum_eV": {"r2SCAN": {"valence": -5.308, "conduction": -3.622}, "HSE06": {"valence": -5.493, "conduction": -3.472}, "HSE06_with_spin_orbit_shift": {"valence": -5.248, "conduction": -3.527}}, "edges_in_this_cell's_zone": ["K", "K"], "gap_eV": 1.72, "least_direct_gap_eV": 1.72, "vacuum_rise_from_far_to_facing_side_eV": -0.0, "before_relaxing": {"symbols": ["Se", "W", "Se"], "cell": [[3.3667, 0.0, 0.0], [-1.68335, 2.915648, 0.0], [0.0, 0.0, 17.362545]], "positions": [[-0.0, 1.943765, 7.0], [0.0, 0.0, 8.681272], [-0.0, 1.943765, 10.362545]]}, "relaxed": {"symbols": ["Se", "W", "Se"], "cell": [[3.304491, 0.0, 0.0], [-1.652245, 2.861773, 0.0], [0.0, 0.0, 17.333978]], "positions": [[-0.0, 1.907849, 7.0], [-0.0, 0.0, 8.666989], [-0.0, 1.907849, 10.333978]]}}, "second": {"name": "WS2", "formula": "WS2", "structure_type": "trigonal prisms, like MoS₂", "edges_against_the_facing_vacuum_eV": {"r2SCAN": {"valence": -5.894, "conduction": -3.929}, "HSE06": {"valence": -6.093, "conduction": -3.777}, "HSE06_with_spin_orbit_shift": {"valence": -5.878, "conduction": -3.834}}, "edges_in_this_cell's_zone": ["K", "K"], "gap_eV": 2.044, "least_direct_gap_eV": 2.044, "vacuum_rise_from_far_to_facing_side_eV": -0.0, "before_relaxing": {"symbols": ["S", "W", "S"], "cell": [[3.1702, 0.0, 0.0], [-1.5851, 2.745474, 0.0], [0.0, 0.0, 17.166287]], "positions": [[0.0, 1.830316, 7.0], [0.0, 0.0, 8.583144], [0.0, 1.830316, 10.166287]]}, "relaxed": {"symbols": ["S", "W", "S"], "cell": [[3.173337, 0.0, 0.0], [-1.586668, 2.74819, 0.0], [0.0, 0.0, 17.126216]], "positions": [[-0.0, 1.832127, 7.0], [-0.0, 0.0, 8.563108], [-0.0, 1.832127, 10.126216]]}}, "alignment": "type II, with electrons in WS₂ and holes in WSe₂, 1.44 eV apart", "barriers_from_first_into_second_eV": {"electron": -0.28, "hole": 0.603}, "stack": {"principal_strains": [[-0.0002, -0.0002], [0.0002, 0.0002]], "spacing_A": 3.541, "rigid_binding_meV_per_A2": 17.65, "rise_of_second_sheet_by_the_dipole_eV": 0.027, "before_relaxing": {"symbols": ["Se", "W", "Se", "Se", "W", "Se", "Se", "W", "Se", "Se", "W", "Se", "Se", "W", "Se", "Se", "W", "Se", "Se", "W", "Se", "Se", "W", "Se", "Se", "W", "Se", "Se", "W", "Se", "Se", "W", "Se", "Se", "W", "Se", "S", "W", "S", "S", "W", "S", "S", "W", "S", "S", "W", "S", "S", "W", "S", "S", "W", "S", "S", "W", "S", "S", "W", "S", "S", "W", "S", "S", "W", "S", "S", "W", "S", "S", "W", "S", "S", "W", "S"], "cell": [[11.444361, 0.0, 0.0], [5.72218, 9.911107, 0.0], [0.0, 0.0, 23.799194]], "positions": [[4.768484, 4.955554, 7.0], [2.86109, 4.955553, 8.666989], [4.768484, 4.955554, 10.333978], [7.629574, 6.607405, 7.0], [5.72218, 6.607404, 8.666989], [7.629574, 6.607405, 10.333978], [10.490664, 8.259256, 7.0], [8.58327, 8.259255, 8.666989], [10.490664, 8.259256, 10.333978], [1.907394, 0.0, 7.0], [0.0, 0.0, 8.666989], [1.907394, 0.0, 10.333978], [4.768484, 1.651851, 7.0], [2.86109, 1.651851, 8.666989], [4.768484, 1.651851, 10.333978], [7.629574, 3.303703, 7.0], [5.72218, 3.303702, 8.666989], [7.629574, 3.303703, 10.333978], [10.490664, 4.955554, 7.0], [8.583271, 4.955553, 8.666989], [10.490664, 4.955554, 10.333978], [13.351755, 6.607405, 7.0], [11.444361, 6.607404, 8.666989], [13.351755, 6.607405, 10.333978], [4.768484, 8.259256, 7.0], [14.305451, 8.259255, 8.666989], [4.768484, 8.259256, 10.333978], [7.629574, 0.0, 7.0], [5.722181, -0.0, 8.666989], [7.629574, 0.0, 10.333978], [10.490665, 1.651851, 7.0], [8.583271, 1.651851, 8.666989], [10.490665, 1.651851, 10.333978], [1.907394, 3.303703, 7.0], [11.444361, 3.303702, 8.666989], [1.907394, 3.303703, 10.333978], [14.835535, 6.015011, 16.799194], [15.275703, 7.793928, 15.236086], [14.835535, 6.015011, 13.672978], [11.754361, 6.777404, 16.799194], [12.194529, 8.556321, 15.236086], [11.754361, 6.777404, 13.672978], [12.634697, 3.727833, 16.799194], [13.074864, 5.50675, 15.236086], [12.634697, 3.727833, 13.672978], [8.673187, 7.539797, 16.799194], [9.113354, 9.318714, 15.236086], [8.673187, 7.539797, 13.672978], [9.553523, 4.490226, 16.799194], [9.99369, 6.269143, 15.236086], [9.553523, 4.490226, 13.672978], [10.433858, 1.440654, 16.799194], [10.874026, 3.219571, 15.236086], [10.433858, 1.440654, 13.672978], [6.472348, 5.252618, 16.799194], [6.912516, 7.031535, 15.236086], [6.472348, 5.252618, 13.672978], [7.352684, 2.203047, 16.799194], [7.792851, 3.981964, 15.236086], [7.352684, 2.203047, 13.672978], [13.9552, 9.064582, 16.799194], [8.673187, 0.932393, 15.236086], [13.9552, 9.064582, 13.672978], [4.27151, 2.96544, 16.799194], [4.711677, 4.744357, 15.236086], [4.27151, 2.96544, 13.672978], [10.874025, 9.826975, 16.799194], [5.592013, 1.694786, 15.236086], [10.874025, 9.826975, 13.672978], [2.070671, 0.678261, 16.799194], [2.510839, 2.457178, 15.236086], [2.070671, 0.678261, 13.672978], [5.592013, 8.30219, 16.799194], [0.31, 0.17, 15.236086], [5.592013, 8.30219, 13.672978]]}, "relaxed": {"symbols": ["Se", "W", "Se", "Se", "W", "Se", "Se", "W", "Se", "Se", "W", "Se", "Se", "W", "Se", "Se", "W", "Se", "Se", "W", "Se", "Se", "W", "Se", "Se", "W", "Se", "Se", "W", "Se", "Se", "W", "Se", "Se", "W", "Se", "S", "W", "S", "S", "W", "S", "S", "W", "S", "S", "W", "S", "S", "W", "S", "S", "W", "S", "S", "W", "S", "S", "W", "S", "S", "W", "S", "S", "W", "S", "S", "W", "S", "S", "W", "S", "S", "W", "S"], "cell": [[11.444361, 0.0, 0.0], [5.72218, 9.911107, 0.0], [0.0, 0.0, 24.004988]], "positions": [[4.768472, 4.955566, 7.000121], [2.861238, 4.955543, 8.667926], [4.768357, 4.955352, 10.337701], [7.629576, 6.607396, 7.00012], [5.722092, 6.607295, 8.667985], [7.629307, 6.607273, 10.337301], [10.490639, 8.25925, 7.000166], [8.583191, 8.259088, 8.667702], [10.490681, 8.258917, 10.337716], [1.907327, 1e-05, 7.000056], [-7.8e-05, -8.4e-05, 8.667609], [1.90727, -0.001417, 10.335365], [4.768425, 1.651842, 7.00012], [2.861157, 1.651778, 8.667769], [4.768838, 1.651213, 10.337308], [7.629601, 3.30366, 7.00009], [5.722156, 3.303772, 8.668066], [7.629888, 3.30485, 10.336804], [10.490687, 4.955492, 7.000105], [8.583261, 4.955569, 8.66787], [10.491756, 4.956345, 10.336553], [13.351766, 6.607425, 7.00014], [11.444445, 6.607413, 8.667674], [13.351523, 6.607592, 10.337465], [4.768501, 8.25932, 7.00006], [14.305373, 8.259311, 8.667727], [4.766949, 8.25911, 10.335803], [7.629596, 3.1e-05, 7.000103], [5.722092, 7e-05, 8.667733], [7.628704, 0.000783, 10.336534], [10.490677, 1.651836, 7.0], [8.583173, 1.652025, 8.667708], [10.490781, 1.652469, 10.334049], [1.907345, 3.303676, 7.00006], [11.444504, 3.303742, 8.667628], [1.908556, 3.303013, 10.335833], [14.835563, 6.015017, 17.004303], [15.275681, 7.793794, 15.441532], [14.835755, 6.014954, 13.876925], [11.754773, 6.777499, 17.004641], [12.194405, 8.556369, 15.441346], [11.754181, 6.777286, 13.876315], [12.634554, 3.728048, 17.004843], [13.074852, 5.50713, 15.44156], [12.633658, 3.728519, 13.878992], [8.67313, 7.539711, 17.004435], [9.113449, 9.318876, 15.441554], [8.673481, 7.54032, 13.877282], [9.553566, 4.490261, 17.004467], [9.99389, 6.268997, 15.441364], [9.552196, 4.489642, 13.878329], [10.433801, 1.440808, 17.004973], [10.873931, 3.219437, 15.441716], [10.433819, 1.439906, 13.880761], [6.472134, 5.252307, 17.004875], [6.912443, 7.031724, 15.441765], [6.472533, 5.252189, 13.876099], [7.35277, 2.203019, 17.004988], [7.792997, 3.981612, 15.441665], [7.352297, 2.202568, 13.877627], [13.955146, 9.064467, 17.004772], [8.673237, 0.932144, 15.441404], [13.955841, 9.0632, 13.878058], [4.271526, 2.965367, 17.004424], [4.711865, 4.744286, 15.441896], [4.27155, 2.966177, 13.877153], [10.873981, 9.827088, 17.004508], [5.592119, 1.694873, 15.441824], [10.874239, 9.827506, 13.877052], [2.070225, 0.678474, 17.004749], [2.510473, 2.457193, 15.441905], [2.071093, 0.679711, 13.87905], [5.592187, 8.302263, 17.004677], [0.309721, 0.169991, 15.44164], [5.593712, 8.302067, 13.879105]]}}, "notes_on_the_results": {"warnings": ["One barrier is too near zero for this method to settle the type of alignment."]}, "run_times": ["r²SCAN+rVV10 relaxation of a free sheet in VASP, on 10×10 k-points, 2 runs (3 atoms): 177 to 314 s each on 16 vCPUs (AMD EPYC, Intel Xeon).", "r²SCAN and HSE06 bands of a free sheet in VASP, on 18×18 k-points, 2 runs (3 atoms): 209 to 328 s each on 16 vCPUs (AMD EPYC, Intel Xeon).", "r²SCAN bands of a free sheet with spin–orbit coupling in VASP, on 36×36 k-points, 2 runs (3 atoms): 400 to 575 s each on 16 vCPUs (AMD EPYC).", "r²SCAN+rVV10 search for the stack's spacing in VASP, on 2×2 k-points (75 atoms): 1,778 s on 60 vCPUs (AMD EPYC).", "r²SCAN+rVV10 relaxation of the stack in VASP, on 2×2 k-points (75 atoms): 463 s on 60 vCPUs (Intel Xeon).", "r²SCAN+rVV10 energy and dipole of the stack in VASP, on 2×2 k-points (75 atoms): 445 s on 60 vCPUs (Intel Xeon).", "r²SCAN+rVV10 energy and dipole of the stack's lower sheet in VASP, on 2×2 k-points (36 atoms): 383 s on 60 vCPUs (AMD EPYC).", "r²SCAN+rVV10 energy and dipole of the stack's upper sheet in VASP, on 2×2 k-points (39 atoms): 195 s on 60 vCPUs (Intel Xeon)."]}